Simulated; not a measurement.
{"formula": "Co5Ge3", "space_group": "C2/c", "property": "Bader charges", "method": {"name": "r²SCAN, with Bader's analysis of the density", "program": "our DFT code", "known_error": "In our tests on over 100 crystals, our DFT code's and VASP's mean charges of an element differed by 0.01 e in the median, and by about 0.3 e at most, in perchlorates, where our DFT code's match a calculation with all the electrons."}, "notes": ["Sites are numbered by element in the order of the structure's list, and are given only where an element's atoms differ by 0.05 e or more.", "A Bader charge is not an oxidation state: in a salt it's usually smaller, and in an alloy it also counts how the atoms share the space.", "Our own script averages the atoms' charges, and gives any maximum of the density on a bond between two like atoms of a non-metal or metalloid to those atoms.", "Electrons between the atoms, as in an electride, count as an atom's unless the density has a maximum there.", "The remaining notes are on the crystal's structure and ground state.", "r²SCAN puts the magnetic metals Cr, Fe and Co too low in energy beside many of their compounds, so one that has been made can seem unstable, most of all where that element is among its competing phases.", "r²SCAN can give a metal moments that are too large, or that the real one lacks, and can choose the wrong order."], "structure": {"cell": {"a": 10.612, "b": 6.71, "c": 6.217, "beta": 118.66}, "sites": [["Co", "4c", 0.25, 0.25, 0], ["Co", "8f", 0.0759, 0.2453, 0.1553], ["Co", "8f", 0.1731, 0.4169, 0.5841], ["Ge", "4e", 0, 0.605, 0.25], ["Ge", "8f", 0.1506, 0.0684, 0.5568]], "relaxed_in": "r²SCAN", "starting_structure": "a calculated one from the Open Quantum Materials Database"}, "values": {"mean_charges_e": {"Co": -0.03, "Ge": 0.05}, "charges_of_unlike_sites_e": {"Co1": 0.09, "Co2": 0.02, "Co3": -0.13, "Ge1": 0.0, "Ge2": 0.07}, "mean_basin_volumes_Å3": {"Co": 11.0, "Ge": 14.1}}, "ground_state": {"method": "r²SCAN", "program": "our DFT code", "energy_above_hull_meV_per_atom": 77, "magnetic_order": "antiferromagnetic"}, "run_times": {"this_property": ["Our DFT code, r²SCAN single point with Bader charges (32 atoms, 240 k-points, spin-polarised): 3.4 min on 16 vCPUs (AMD EPYC)."]}}